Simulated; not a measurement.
{"formula": "CaAu2BiSb", "space_group": "P2_1/m", "property": "Mössbauer parameters", "of": {"nucleus": "197Au"}, "method": {"name": "r²SCAN+rVV10", "program": "dft", "known_error": "Those of linear gold(I) were 11 to 38% too small, and those of square-planar gold(III) up to 1.9 mm/s off, most of all where the measured one is near zero."}, "notes": ["Spin–orbit coupling is left out, which can move the gradients at and beside Au, Bi and Sb. In our tests it moved some heavy elements' by next to nothing, and Bi's in Bi₂Se₃ by over half.", "The line was fitted to shifts from −1.47 to +2.45 mm/s, so one outside that range may be further off."], "caution": "The crystal's structure or ground state is in some doubt; see the notes after the results.", "values": {"sites": {"Au1": {"isomer_shift_mm_per_s": null, "quadrupole_splitting_mm_per_s": -3.61, "Vzz_1e21_V_per_m2": -33.8, "asymmetry": 0.23, "Vzz_axis": "along its bonds to Bi and Sb"}, "Au2": {"isomer_shift_mm_per_s": null, "quadrupole_splitting_mm_per_s": 2.93, "Vzz_1e21_V_per_m2": 26.8, "asymmetry": 0.43, "Vzz_axis": "along its bonds to Ca and Sb"}}}, "structure": {"cell": {"a": 4.807, "b": 4.627, "c": 11.576, "beta": 89.08}, "sites": [["Ca", "2e", 0.2522, 0.25, 0.2806], ["Au", "2e", 0.0497, 0.25, 0.8333], ["Au", "2e", 0.8373, 0.25, 0.475], ["Bi", "2e", 0.7111, 0.25, 1.0271], ["Sb", "2e", 0.3188, 0.25, 0.632]], "relaxed_in": "r²SCAN+rVV10", "starting_structure": "a calculated one from the Open Quantum Materials Database"}, "ground_state": {"method": "r²SCAN+rVV10", "program": "dft", "energy_above_hull_meV_per_atom": 73, "magnetic_order": "none"}, "notes_on_the_results": {"notes": ["The parameters are for atoms at rest. Velocities are for the γ ray of 77.3 keV. The splitting has the sign of eQVzz, for the ground level's tabulated quadrupole moment Q of +547 mb (Stone, IAEA, INDC(NDS)-0833, 2021). A site's number counts its element's sites in the structure's order.", "At Au1 the isomer shift comes out as +4.42 mm/s.", "At Au2 the isomer shift comes out as +1.84 mm/s.", "By Löwdin's projections in the DFT code, Au1's d orbitals hold 9.68 electrons, and dxy + dx²−y² − (dxz + dyz)/2 − dz² is +0.10, with z along the axis of Vzz; Au2's d orbitals hold 9.70 electrons, and dxy + dx²−y² − (dxz + dyz)/2 − dz² is −0.04, with z along the axis of Vzz. These counts move charge from anions to cations, so they compare only between sites with like neighbours, and to about 0.03 electron. A positive imbalance makes Vzz more positive, but uneven p orbitals, which aren't counted, often outweigh it.", "The isomer shift is against a source in Pt, from the density at the nucleus by a straight line that is fitted to the measured shifts of 12 sites. It misses those by nearly a fifth of their range, so the shift isn't given as a value.", "The remaining notes are on the crystal's structure and ground state.", "The crystal's relaxation moved far from the starting structure."]}, "run_times": {"this_property": ["r²SCAN+rVV10 single point with electric field gradients (10 atoms, 1,440 k-points): 63 s on 16 vCPUs (Intel Xeon).", "r²SCAN+rVV10 single point with electric field gradients on a coarser k-mesh as a check (10 atoms, 720 k-points): 1.7 min on 4 vCPUs (Intel Xeon).", "r²SCAN+rVV10 single point (10 atoms, 336 k-points): 25 s on 16 vCPUs (Intel Xeon).", "Together these used 30 vCPU-minutes."]}}